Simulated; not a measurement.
{"formula": "LaSc4In5", "space_group": "P4/mmm", "property": "plasma frequency and Fermi velocity", "method": {"name": "r²SCAN", "program": "The DFT code and BoltzTraP2 26.3.1", "known_error": "In our tests on 28 metals, its plasma frequencies missed the measured ones by 13% in the median and were mostly too high, most of all in the magnets Fe and FeSn, at 1.7 and 2.6 times the measured."}, "notes": ["BoltzTraP2 interpolated the bands from 546 irreducible k-points. The sums over the Fermi surface are at 300 K, without spin–orbit coupling. The plasma frequency is Drude's, unscreened. All electrons are taken to have one mean free path λ, which isn't calculated. Correlations that make electrons heavier are left out."], "structure": {"cell": {"a": 3.631, "c": 18.149}, "sites": [["La", "1a", 0, 0, 0], ["Sc", "2g", 0, 0, 0.2176], ["Sc", "2g", 0, 0, 0.406], ["In", "1d", 0.5, 0.5, 0.5], ["In", "2h", 0.5, 0.5, 0.1239], ["In", "2h", 0.5, 0.5, 0.3118]], "relaxed_in": "r²SCAN", "starting_structure": "a calculated one from the Alexandria database"}, "values": {"plasma_frequency_eV": 2.83, "rms_fermi_velocity_1e5_m_per_s": 3.67, "resistivity_times_mean_free_path_1e-16_ohm_m2": 26.9, "lowest_plasma_frequency_eV": 1.83, "highest_plasma_frequency_eV": 3.22, "resistivity_times_mean_free_path_along_best_axis_1e-16_ohm_m2": 20.4, "resistivity_times_mean_free_path_along_worst_axis_1e-16_ohm_m2": 73.2}, "ground_state": {"method": "r²SCAN", "program": "dft", "energy_above_hull_meV_per_atom": 42, "magnetic_order": "none"}, "notes_on_the_results": {"notes": ["The plasma frequency is 3.22 eV in the ab plane and 1.83 along c, with a root mean square of 2.83. On their own k-mesh, these sums have 0.55 states per eV and atom at the Fermi level.", "The resistivity times λ is 20.4 × 10⁻¹⁶ Ω m² in the ab plane and 73.2 along c, with a harmonic mean of 26.9."]}, "run_times": {"this_property": ["r²SCAN single point with band energies (10 atoms, 256 k-points, bands at 45 k-points): 20 s on 4 vCPUs (AMD EPYC).", "r²SCAN single point with band energies, 6 runs (10 atoms, 256 k-points): from 12 s (bands at 108 k-points) to 21 s (bands at 546 k-points) on 16 vCPUs (AMD EPYC), summing to 1.7 min.", "BoltzTraP2, band interpolation and Boltzmann transport, 4 runs (10 atoms, 11 bands): from 4 s (45 irreducible k-points) to 7 s (546 irreducible k-points) on 4 vCPUs (AMD EPYC), summing to 20 s.", "Together these used 30 vCPU-minutes."]}}